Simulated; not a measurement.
{"formula": "Na5AgS3", "space_group": "C2/c", "property": "effective masses", "method": {"name": "r²SCAN without spin–orbit coupling or phonons, as the bare bands' conductivity masses, averaged over each edge's carriers at 300 K", "program": "The DFT code and BoltzTraP2 26.3.1", "known_error": "In our tests against HSE06 with spin–orbit coupling, r²SCAN's mean masses were 8% off for the electrons of 12 semiconductors and 13% off for the holes of nine, which were mostly too light."}, "notes": ["A carrier's mass is the harmonic mean over directions.", "The distance to the next band is the least at one k-point, among the states within 0.1 eV of the edge.", "The remaining notes are on the crystal's structure and ground state.", "r²SCAN puts Cu's and Ag's filled d levels too high, so such a compound's gap is typically 0.6 to 1.1 eV too narrow, and can close."], "structure": {"cell": {"a": 14.337, "b": 6.43, "c": 9.122, "beta": 108.54}, "sites": [["Na", "4e", 0, 0.245, 0.25], ["Na", "8f", 0.1646, 0.2494, 0.585], ["Na", "8f", 0.1639, 0.2515, 0.0792], ["Ag", "4e", 0, 0.7377, 0.25], ["S", "4a", 0, 0, 0], ["S", "8f", 0.1641, 0.4959, 0.8319]], "relaxed_in": "r²SCAN", "starting_structure": "a calculated one from the Alexandria database"}, "values": {"electron_mass_mₑ": 0.28, "electron_masses_by_direction_mₑ": {"at 4° from c": 0.26, "along b": 0.29, "at 4° from the normal to the bc plane": 0.3}, "electron_density_of_states_mass_mₑ": 0.27, "effective_density_of_conduction_states_at_300_K_per_cm3": 3.6e+18, "conduction_bottom_at": "Γ", "distance_to_the_next_conduction_band_eV": 1.62, "hole_mass_mₑ": 1.9, "hole_masses_by_direction_mₑ": {"along c": 0.81, "along b": 3.9, "normal to the bc plane": 18}, "hole_density_of_states_mass_mₑ": 4.8, "effective_density_of_valence_states_at_300_K_per_cm3": 2.6e+20, "valence_top_at": "Γ", "distance_to_the_next_valence_band_eV": 0.0}, "ground_state": {"method": "r²SCAN", "program": "dft", "energy_above_hull_meV_per_atom": 36, "magnetic_order": "none"}, "run_times": {"this_property": ["r²SCAN single point with band energies, 6 runs (18 atoms, 30 k-points): from 9 s (bands at 50 k-points) to 49 s (bands at 286 k-points) on 16 vCPUs (Intel Xeon), summing to 2.3 min.", "BoltzTraP2, band interpolation and Boltzmann transport (18 atoms, 5 bands, 642 irreducible k-points): 19 s on 4 vCPUs (AMD EPYC).", "Together these used 38 vCPU-minutes."]}}